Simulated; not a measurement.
{"material": "amorphous Ho₀.₇Si₀.₃O₁.₆₅ on 4H-SiC", "family": "amorphous insulators on GaN and silicon carbide", "design": {"channel": "4H-SiC", "host": "Ho", "guest": "Si", "share": 0.3, "nitrogen": 0}, "what": "one periodic stack of amorphous Ho₀.₇Si₀.₃O₁.₆₅ and 4H-SiC(0001), with two interfaces", "formula": "Ho26C120H24O73Si131", "method": "Quenched from the melt with the learned potential PET-MAD, and partly relaxed in r²SCAN (our DFT code) with the channel's inner planes held. The barriers use this stack's line-up, HSE06 edges for the channel, and dielectric-dependent PBE0 edges for the vibrating glass. The channel is two mirrored halves, whose backs are capped with hydrogen and face each other across a gap.", "check_against_measurements": {"summary": "Barriers for holes were compared with 18 photoemission values from three groups, mostly of simple oxides on GaN. A change of insulator within one group's values was 0.63 eV off, against 1.03 eV for predicting no change, but among the metal oxides alone it was hardly better than predicting no change. Barriers for electrons failed the same check (1.6 eV off, no better than no change), and oxynitrides, the interface's own dipole and the other properties are unchecked.", "properties": {"barrier for holes": {"bar": "missed, with an error in a change of 0.63 eV, where 0.5 was allowed and predicting no change gives 1.03", "least_change_taken_as_resolved": "0.65 eV"}}, "failed": {"barrier for electrons": "an error in a change of 1.63 eV, against a bar of 0.50 and 1.60 for predicting no change"}}, "known_limit": "Against 12 measured cases on GaN and SiC, ten of this method's conduction edges were within about 0.8 eV, as often high as low. MgO's was about 3 eV too low, and that of an oxide of Al and Ti 1.5 eV too high. So a change in the barrier for electrons between insulators was no better than predicting none. Where our DFT code holds a lanthanide's 4f shell in the core, it uses pslibrary's PAW files with an added f projector. That projector was set by agreement with VASP, so a repeat in VASP isn't wholly independent.", "caveats": ["The learned potential treated Ho as Y. DFT has Ho with its 4f shell in the core, so the edges leave out any 4f levels.", "By our own rule, a cell is partly crystallised if its cations' strongest Bragg peak is over half a perfect crystal's. Glassy ones have 0.15 to 0.4 of it, and some lie between.", "The hybrid's gaps of these glasses can miss those of real films by about 2 eV either way. Silica's is 9.9 eV against a measured 8.9 (Afanas'ev and Stesmans, 2000), and MgO's barriers on GaN are 2.3 eV for holes and 0.1 for electrons, against a measured 1.2 and 2.8 (Supardan and colleagues, 2019)."], "quench_ps": 13.8, "partly_crystallised": false, "strongest_bragg_peak_of_the_cations": 0.224, "barriers_ev": {"electrons": 0.45, "holes": 2.785}, "r2scan_gap_at_one_k_point_ev": 2.869, "largest_force_left_ev_angstrom": 0.243, "structure_from_learned_potential": {"lattice_angstrom": [[9.228, 5.328, 0.0], [-9.228, 5.328, 0.0], [0.0, 0.0, 45.527]], "sites_fractional": [["Si", 0.9965, 0.5019, 0.6031], ["Si", 0.1711, 0.834, 0.6013], ["Si", 0.0032, 0.9946, 0.6011], ["Si", 0.1621, 0.3304, 0.6032], ["Si", 0.3253, 0.6606, 0.6023], ["Si", 0.335, 0.1646, 0.6026], ["Si", 0.4961, 0.4998, 0.6035], ["Si", 0.6737, 0.838, 0.6024], ["Si", 0.5052, 0.0034, 0.603], ["Si", 0.6643, 0.3351, 0.6024], ["Si", 0.8253, 0.66, 0.601], ["Si", 0.8329, 0.1685, 0.6], ["C", 0.1641, 0.6652, 0.5881], ["C", 0.3367, 0.0005, 0.5882], ["C", 0.1673, 0.1661, 0.5891], ["C", 0.3287, 0.4962, 0.5888], ["C", 0.4994, 0.8314, 0.5901], ["C", 0.4978, 0.3343, 0.5888], ["C", 0.6623, 0.6662, 0.5883], ["C", 0.8381, 0.0022, 0.5879], ["C", 0.6664, 0.1682, 0.5877], ["C", 0.8313, 0.4978, 0.5878], ["C", 0.9994, 0.828, 0.588], ["C", 0.0005, 0.3362, 0.5887], ["Si", 0.1659, 0.6662, 0.5467], ["Si", 0.3343, 0.0003, 0.5468], ["Si", 0.167, 0.1671, 0.547], ["Si", 0.3324, 0.499, 0.547], ["Si", 0.4996, 0.8328, 0.5475], ["Si", 0.4996, 0.3337, 0.5471], ["Si", 0.6653, 0.6662, 0.5468], ["Si", 0.8341, 0.0, 0.5464], ["Si", 0.6661, 0.167, 0.5466], ["Si", 0.8331, 0.4994, 0.5467], ["Si", 0.9999, 0.8322, 0.5465], ["Si", 0.0006, 0.3344, 0.5468], ["C", 0.1667, 0.5, 0.5329], ["C", 0.3333, 0.8333, 0.5329], ["C", 0.1667, 1.0, 0.5329], ["C", 0.3333, 0.3333, 0.5329], ["C", 0.5, 0.6667, 0.5329], ["C", 0.5, 0.1667, 0.5329], ["C", 0.6667, 0.5, 0.5329], ["C", 0.8333, 0.8333, 0.5329], ["C", 0.6667, 1.0, 0.5329], ["C", 0.8333, 0.3333, 0.5329], ["C", 0.0, 0.6667, 0.5329], ["C", 0.0, 0.1667, 0.5329], ["Si", 0.1667, 0.5, 0.4913], ["Si", 0.3333, 0.8333, 0.4913], ["Si", 0.1667, 1.0, 0.4913], ["Si", 0.3333, 0.3333, 0.4913], ["Si", 0.5, 0.6667, 0.4913], ["Si", 0.5, 0.1667, 0.4913], ["Si", 0.6667, 0.5, 0.4913], ["Si", 0.8333, 0.8333, 0.4913], ["Si", 0.6667, 1.0, 0.4913], ["Si", 0.8333, 0.3333, 0.4913], ["Si", 0.0, 0.6667, 0.4913], ["Si", 0.0, 0.1667, 0.4913], ["C", 0.1667, 0.6667, 0.4775], ["C", 0.3333, 0.0, 0.4775], ["C", 0.1667, 0.1667, 0.4775], ["C", 0.3333, 0.5, 0.4775], ["C", 0.5, 0.8333, 0.4775], ["C", 0.5, 0.3333, 0.4775], ["C", 0.6667, 0.6667, 0.4775], ["C", 0.8333, 0.0, 0.4775], ["C", 0.6667, 0.1667, 0.4775], ["C", 0.8333, 0.5, 0.4775], ["C", 0.0, 0.8333, 0.4775], ["C", 0.0, 0.3333, 0.4775], ["Si", 0.1667, 0.6667, 0.436], ["Si", 0.3333, 0.0, 0.436], ["Si", 0.1667, 0.1667, 0.436], ["Si", 0.3333, 0.5, 0.436], ["Si", 0.5, 0.8333, 0.436], ["Si", 0.5, 0.3333, 0.436], ["Si", 0.6667, 0.6667, 0.436], ["Si", 0.8333, 0.0, 0.436], ["Si", 0.6667, 0.1667, 0.436], ["Si", 0.8333, 0.5, 0.436], ["Si", 0.0, 0.8333, 0.436], ["Si", 0.0, 0.3333, 0.436], ["C", 1.0, 0.5, 0.4223], ["C", 0.1667, 0.8333, 0.4223], ["C", 0.0, 0.0, 0.4223], ["C", 0.1667, 0.3333, 0.4223], ["C", 0.3333, 0.6667, 0.4223], ["C", 0.3333, 0.1667, 0.4223], ["C", 0.5, 0.5, 0.4223], ["C", 0.6667, 0.8333, 0.4223], ["C", 0.5, 1.0, 0.4223], ["C", 0.6667, 0.3333, 0.4223], ["C", 0.8333, 0.6667, 0.4223], ["C", 0.8333, 0.1667, 0.4223], ["Si", 1.0, 0.5, 0.3807], ["Si", 0.1667, 0.8333, 0.3807], ["Si", 0.0, 0.0, 0.3807], ["Si", 0.1667, 0.3333, 0.3807], ["Si", 0.3333, 0.6667, 0.3807], ["Si", 0.3333, 0.1667, 0.3807], ["Si", 0.5, 0.5, 0.3807], ["Si", 0.6667, 0.8333, 0.3807], ["Si", 0.5, 1.0, 0.3807], ["Si", 0.6667, 0.3333, 0.3807], ["Si", 0.8333, 0.6667, 0.3807], ["Si", 0.8333, 0.1667, 0.3807], ["C", 0.1667, 0.6667, 0.3669], ["C", 0.3333, 0.0, 0.3669], ["C", 0.1667, 0.1667, 0.3669], ["C", 0.3333, 0.5, 0.3669], ["C", 0.5, 0.8333, 0.3669], ["C", 0.5, 0.3333, 0.3669], ["C", 0.6667, 0.6667, 0.3669], ["C", 0.8333, 0.0, 0.3669], ["C", 0.6667, 0.1667, 0.3669], ["C", 0.8333, 0.5, 0.3669], ["C", 0.0, 0.8333, 0.3669], ["C", 0.0, 0.3333, 0.3669], ["H", 0.1667, 0.6667, 0.3434], ["H", 0.3333, 0.0, 0.3434], ["H", 0.1667, 0.1667, 0.3434], ["H", 0.3333, 0.5, 0.3434], ["H", 0.5, 0.8333, 0.3434], ["H", 0.5, 0.3333, 0.3434], ["H", 0.6667, 0.6667, 0.3434], ["H", 0.8333, 0.0, 0.3434], ["H", 0.6667, 0.1667, 0.3434], ["H", 0.8333, 0.5, 0.3434], ["H", 0.0, 0.8333, 0.3434], ["H", 0.0, 0.3333, 0.3434], ["Si", 0.9995, 0.5088, 0.0005], ["Si", 0.1624, 0.8385, 0.9999], ["Si", 0.001, 0.0101, 0.9996], ["Si", 0.1641, 0.3403, 0.9972], ["Si", 0.3308, 0.6742, 0.9998], ["Si", 0.338, 0.173, 0.9968], ["Si", 0.4971, 0.5061, 0.9986], ["Si", 0.6679, 0.8404, 0.0013], ["Si", 0.5021, 0.006, 0.0013], ["Si", 0.6687, 0.3425, 0.9995], ["Si", 0.8332, 0.6714, 0.0002], ["Si", 0.8346, 0.1744, 0.0021], ["C", 0.1663, 0.6739, 0.0142], ["C", 0.334, 0.0049, 0.0126], ["C", 0.1712, 0.1753, 0.0118], ["C", 0.3312, 0.5056, 0.0126], ["C", 0.5, 0.8385, 0.0141], ["C", 0.5003, 0.3399, 0.0126], ["C", 0.6652, 0.6714, 0.013], ["C", 0.8335, 0.0065, 0.0147], ["C", 0.6666, 0.1736, 0.0142], ["C", 0.8325, 0.5057, 0.0144], ["C", 0.998, 0.8398, 0.0139], ["C", 0.0004, 0.3396, 0.0136], ["Si", 0.1666, 0.6679, 0.0553], ["Si", 0.3333, 0.001, 0.0548], ["Si", 0.1682, 0.1688, 0.0542], ["Si", 0.3326, 0.5003, 0.0545], ["Si", 0.4997, 0.8339, 0.0556], ["Si", 0.4996, 0.3344, 0.0545], ["Si", 0.6662, 0.6671, 0.0551], ["Si", 0.8336, 0.001, 0.0558], ["Si", 0.6665, 0.168, 0.0557], ["Si", 0.833, 0.5009, 0.0554], ["Si", 0.9997, 0.8343, 0.0552], ["Si", 0.0006, 0.3343, 0.0552], ["C", 0.1667, 0.5, 0.069], ["C", 0.3333, 0.8333, 0.069], ["C", 0.1667, 1.0, 0.069], ["C", 0.3333, 0.3333, 0.069], ["C", 0.5, 0.6667, 0.069], ["C", 0.5, 0.1667, 0.069], ["C", 0.6667, 0.5, 0.069], ["C", 0.8333, 0.8333, 0.069], ["C", 0.6667, 1.0, 0.069], ["C", 0.8333, 0.3333, 0.069], ["C", 0.0, 0.6667, 0.069], ["C", 0.0, 0.1667, 0.069], ["Si", 0.1667, 0.5, 0.1106], ["Si", 0.3333, 0.8333, 0.1106], ["Si", 0.1667, 1.0, 0.1106], ["Si", 0.3333, 0.3333, 0.1106], ["Si", 0.5, 0.6667, 0.1106], ["Si", 0.5, 0.1667, 0.1106], ["Si", 0.6667, 0.5, 0.1106], ["Si", 0.8333, 0.8333, 0.1106], ["Si", 0.6667, 1.0, 0.1106], ["Si", 0.8333, 0.3333, 0.1106], ["Si", 0.0, 0.6667, 0.1106], ["Si", 0.0, 0.1667, 0.1106], ["C", 0.1667, 0.6667, 0.1245], ["C", 0.3333, 0.0, 0.1245], ["C", 0.1667, 0.1667, 0.1245], ["C", 0.3333, 0.5, 0.1245], ["C", 0.5, 0.8333, 0.1245], ["C", 0.5, 0.3333, 0.1245], ["C", 0.6667, 0.6667, 0.1245], ["C", 0.8333, 0.0, 0.1245], ["C", 0.6667, 0.1667, 0.1245], ["C", 0.8333, 0.5, 0.1245], ["C", 0.0, 0.8333, 0.1245], ["C", 0.0, 0.3333, 0.1245], ["Si", 0.1667, 0.6667, 0.1659], ["Si", 0.3333, 0.0, 0.1659], ["Si", 0.1667, 0.1667, 0.1659], ["Si", 0.3333, 0.5, 0.1659], ["Si", 0.5, 0.8333, 0.1659], ["Si", 0.5, 0.3333, 0.1659], ["Si", 0.6667, 0.6667, 0.1659], ["Si", 0.8333, 0.0, 0.1659], ["Si", 0.6667, 0.1667, 0.1659], ["Si", 0.8333, 0.5, 0.1659], ["Si", 0.0, 0.8333, 0.1659], ["Si", 0.0, 0.3333, 0.1659], ["C", 1.0, 0.5, 0.1796], ["C", 0.1667, 0.8333, 0.1796], ["C", 0.0, 0.0, 0.1796], ["C", 0.1667, 0.3333, 0.1796], ["C", 0.3333, 0.6667, 0.1796], ["C", 0.3333, 0.1667, 0.1796], ["C", 0.5, 0.5, 0.1796], ["C", 0.6667, 0.8333, 0.1796], ["C", 0.5, 1.0, 0.1796], ["C", 0.6667, 0.3333, 0.1796], ["C", 0.8333, 0.6667, 0.1796], ["C", 0.8333, 0.1667, 0.1796], ["Si", 1.0, 0.5, 0.2212], ["Si", 0.1667, 0.8333, 0.2212], ["Si", 0.0, 0.0, 0.2212], ["Si", 0.1667, 0.3333, 0.2212], ["Si", 0.3333, 0.6667, 0.2212], ["Si", 0.3333, 0.1667, 0.2212], ["Si", 0.5, 0.5, 0.2212], ["Si", 0.6667, 0.8333, 0.2212], ["Si", 0.5, 1.0, 0.2212], ["Si", 0.6667, 0.3333, 0.2212], ["Si", 0.8333, 0.6667, 0.2212], ["Si", 0.8333, 0.1667, 0.2212], ["C", 0.1667, 0.6667, 0.2351], ["C", 0.3333, 0.0, 0.2351], ["C", 0.1667, 0.1667, 0.2351], ["C", 0.3333, 0.5, 0.2351], ["C", 0.5, 0.8333, 0.2351], ["C", 0.5, 0.3333, 0.2351], ["C", 0.6667, 0.6667, 0.2351], ["C", 0.8333, 0.0, 0.2351], ["C", 0.6667, 0.1667, 0.2351], ["C", 0.8333, 0.5, 0.2351], ["C", 0.0, 0.8333, 0.2351], ["C", 0.0, 0.3333, 0.2351], ["H", 0.1667, 0.6667, 0.2586], ["H", 0.3333, 0.0, 0.2586], ["H", 0.1667, 0.1667, 0.2586], ["H", 0.3333, 0.5, 0.2586], ["H", 0.5, 0.8333, 0.2586], ["H", 0.5, 0.3333, 0.2586], ["H", 0.6667, 0.6667, 0.2586], ["H", 0.8333, 0.0, 0.2586], ["H", 0.6667, 0.1667, 0.2586], ["H", 0.8333, 0.5, 0.2586], ["H", 0.0, 0.8333, 0.2586], ["H", 0.0, 0.3333, 0.2586], ["Ho", 0.779, 0.3632, 0.8598], ["O", 0.8101, 0.6484, 0.6364], ["O", 0.0281, 0.7382, 0.8035], ["O", 0.1818, 0.8396, 0.6375], ["O", 0.9959, 0.3197, 0.7763], ["Ho", 0.5031, 0.7163, 0.6628], ["Ho", 0.2631, 0.9081, 0.7954], ["O", 0.8286, 0.669, 0.9641], ["O", 0.9434, 0.3062, 0.8814], ["O", 0.7315, 0.3855, 0.907], ["O", 0.3986, 0.7266, 0.9039], ["O", 0.8056, 0.9087, 0.7472], ["Si", 0.9153, 0.2162, 0.8051], ["O", 0.0794, 0.1476, 0.8759], ["O", 0.4176, 0.8225, 0.6907], ["O", 0.7782, 0.2464, 0.812], ["Si", 0.1495, 0.767, 0.7345], ["O", 0.7691, 0.5289, 0.8293], ["O", 0.3069, 0.9272, 0.8468], ["O", 0.0673, 0.1204, 0.7625], ["O", 0.5886, 0.2941, 0.7831], ["O", 0.6227, 0.714, 0.7073], ["O", 0.6617, 0.3385, 0.6379], ["Si", 0.2159, 0.1836, 0.7828], ["O", 0.762, 0.7505, 0.9107], ["Ho", 0.1225, 0.4811, 0.6723], ["O", 0.3311, 0.1539, 0.6996], ["O", 0.4181, 0.0029, 0.8997], ["O", 0.1556, 0.3549, 0.9614], ["O", 0.5199, 0.4554, 0.7327], ["O", 0.1443, 0.8194, 0.7002], ["Ho", 0.3168, 0.5223, 0.9333], ["Ho", 0.5659, 0.4778, 0.8045], ["Ho", 0.7143, 0.2247, 0.6672], ["O", 0.5542, 0.1185, 0.7029], ["Ho", 0.666, 0.5388, 0.9304], ["O", 0.1149, 0.6025, 0.7387], ["Si", 0.4145, 0.4877, 0.866], ["O", 0.1299, 0.5668, 0.9107], ["O", 0.0588, 0.8335, 0.7517], ["Ho", 0.1302, 0.9836, 0.8627], ["O", 0.5211, 0.0185, 0.639], ["Ho", 0.1294, 0.0333, 0.7235], ["O", 0.9203, 0.3161, 0.6939], ["O", 0.3623, 0.1709, 0.9612], ["Ho", 0.9289, 0.3818, 0.9292], ["O", 0.6711, 0.8657, 0.9648], ["O", 0.9276, 0.8128, 0.8446], ["Ho", 0.2187, 0.5322, 0.7746], ["Ho", 0.5031, 0.2444, 0.7351], ["Ho", 0.9702, 0.8579, 0.936], ["O", 0.5303, 0.0129, 0.9633], ["Ho", 0.2356, 0.6539, 0.8644], ["O", 0.119, 0.8701, 0.9024], ["Ho", 0.9846, 0.7775, 0.6614], ["O", 0.309, 0.7017, 0.8078], ["O", 0.5193, 0.0118, 0.7951], ["O", 0.6981, 0.1596, 0.7542], ["O", 0.8371, 0.0413, 0.8038], ["Ho", 0.9067, 0.8801, 0.7899], ["O", 0.0092, 0.5988, 0.8537], ["Ho", 0.9295, 0.0843, 0.6645], ["Si", 0.9337, 0.6692, 0.8332], ["Ho", 0.5547, 0.8266, 0.8146], ["O", 0.9956, 0.5158, 0.9655], ["Ho", 0.2555, 0.7969, 0.9283], ["O", 0.3346, 0.1568, 0.6387], ["O", 0.3318, 0.6883, 0.964], ["O", 0.9978, 0.5085, 0.6395], ["O", 0.4682, 0.4935, 0.8999], ["O", 0.4945, 0.514, 0.9622], ["Si", 0.4742, 0.5722, 0.7233], ["O", 0.9098, 0.8808, 0.695], ["O", 0.0378, 0.2901, 0.8303], ["O", 0.5598, 0.1869, 0.8572], ["O", 0.1509, 0.842, 0.9642], ["O", 0.1489, 0.3197, 0.6409], ["O", 0.8341, 0.1723, 0.636], ["O", 0.3601, 0.5136, 0.6952], ["Si", 0.0666, 0.2829, 0.8657], ["O", 0.2333, 0.4345, 0.8694], ["Si", 0.6446, 0.1783, 0.7872], ["O", 0.0111, 0.9789, 0.6373], ["Ho", 0.5227, 0.1823, 0.9315], ["O", 0.0875, 0.1917, 0.6999], ["O", 0.3002, 0.3589, 0.7867], ["Ho", 0.5259, 0.9237, 0.7294], ["O", 0.8184, 0.1641, 0.9649], ["O", 0.7486, 0.9973, 0.7005], ["O", 0.4248, 0.6455, 0.7485], ["O", 0.5552, 0.9334, 0.8566], ["Ho", 0.6186, 0.8219, 0.8918], ["Ho", 0.9172, 0.195, 0.7344], ["O", 0.4801, 0.6532, 0.8528], ["Si", 0.774, 0.8666, 0.7136], ["O", 0.67, 0.7156, 0.7987], ["Ho", 0.3555, 0.9795, 0.6715], ["O", 0.6945, 0.8555, 0.6382], ["O", 0.305, 0.6411, 0.6384], ["O", 0.4802, 0.5012, 0.6396], ["O", 0.993, 0.0195, 0.9646], ["O", 0.1658, 0.0635, 0.8099], ["O", 0.6887, 0.0275, 0.9171], ["Ho", 0.3252, 0.3103, 0.6685], ["O", 0.3152, 0.8718, 0.7482], ["Si", 0.6827, 0.0124, 0.9516], ["Si", 0.4656, 0.0185, 0.8648], ["O", 0.6734, 0.3455, 0.9634], ["O", 0.4437, 0.3911, 0.8439], ["O", 0.3077, 0.1279, 0.762]]}, "structure_after_r2scan": {"lattice_angstrom": [[9.228, 5.328, 0.0], [-9.228, 5.328, 0.0], [0.0, 0.0, 45.527]], "sites_fractional": [["Si", 0.9979, 0.5035, 0.603], ["Si", 0.1729, 0.8342, 0.6009], ["Si", 0.0045, 0.9923, 0.6019], ["Si", 0.164, 0.3289, 0.6038], ["Si", 0.3269, 0.6604, 0.6023], ["Si", 0.3361, 0.1642, 0.603], ["Si", 0.4951, 0.4945, 0.6038], ["Si", 0.6738, 0.8371, 0.6028], ["Si", 0.5055, 0.0032, 0.6028], ["Si", 0.6668, 0.3348, 0.6024], ["Si", 0.8246, 0.6593, 0.601], ["Si", 0.8349, 0.1661, 0.6007], ["C", 0.166, 0.6653, 0.5879], ["C", 0.3378, 0.0007, 0.5881], ["C", 0.1676, 0.1645, 0.5895], ["C", 0.3297, 0.4952, 0.589], ["C", 0.5003, 0.8314, 0.5902], ["C", 0.4995, 0.3323, 0.5888], ["C", 0.6612, 0.6647, 0.5886], ["C", 0.839, 0.0003, 0.5883], ["C", 0.6689, 0.1675, 0.588], ["C", 0.8323, 0.4981, 0.5877], ["C", 0.0, 0.8268, 0.588], ["C", 0.0014, 0.3357, 0.5895], ["Si", 0.1662, 0.6661, 0.5466], ["Si", 0.3346, 0.0005, 0.5467], ["Si", 0.167, 0.1667, 0.5472], ["Si", 0.3325, 0.4987, 0.5472], ["Si", 0.4998, 0.8327, 0.5475], ["Si", 0.4998, 0.3334, 0.5472], ["Si", 0.6648, 0.6659, 0.547], ["Si", 0.8344, 0.9997, 0.5467], ["Si", 0.6668, 0.1669, 0.5467], ["Si", 0.8333, 0.4994, 0.5466], ["Si", 0.9999, 0.8319, 0.5466], ["Si", 0.0007, 0.3344, 0.5472], ["C", 0.1667, 0.5, 0.5329], ["C", 0.3333, 0.8333, 0.5329], ["C", 0.1667, 1.0, 0.5329], ["C", 0.3333, 0.3333, 0.5329], ["C", 0.5, 0.6667, 0.5329], ["C", 0.5, 0.1667, 0.5329], ["C", 0.6667, 0.5, 0.5329], ["C", 0.8333, 0.8333, 0.5329], ["C", 0.6667, 1.0, 0.5329], ["C", 0.8333, 0.3333, 0.5329], ["C", 0.0, 0.6667, 0.5329], ["C", 0.0, 0.1667, 0.5329], ["Si", 0.1667, 0.5, 0.4913], ["Si", 0.3333, 0.8333, 0.4913], ["Si", 0.1667, 1.0, 0.4913], ["Si", 0.3333, 0.3333, 0.4913], ["Si", 0.5, 0.6667, 0.4913], ["Si", 0.5, 0.1667, 0.4913], ["Si", 0.6667, 0.5, 0.4913], ["Si", 0.8333, 0.8333, 0.4913], ["Si", 0.6667, 1.0, 0.4913], ["Si", 0.8333, 0.3333, 0.4913], ["Si", 0.0, 0.6667, 0.4913], ["Si", 0.0, 0.1667, 0.4913], ["C", 0.1667, 0.6667, 0.4775], ["C", 0.3333, 0.0, 0.4775], ["C", 0.1667, 0.1667, 0.4775], ["C", 0.3333, 0.5, 0.4775], ["C", 0.5, 0.8333, 0.4775], ["C", 0.5, 0.3333, 0.4775], ["C", 0.6667, 0.6667, 0.4775], ["C", 0.8333, 0.0, 0.4775], ["C", 0.6667, 0.1667, 0.4775], ["C", 0.8333, 0.5, 0.4775], ["C", 0.0, 0.8333, 0.4775], ["C", 0.0, 0.3333, 0.4775], ["Si", 0.1667, 0.6667, 0.436], ["Si", 0.3333, 0.0, 0.436], ["Si", 0.1667, 0.1667, 0.436], ["Si", 0.3333, 0.5, 0.436], ["Si", 0.5, 0.8333, 0.436], ["Si", 0.5, 0.3333, 0.436], ["Si", 0.6667, 0.6667, 0.436], ["Si", 0.8333, 0.0, 0.436], ["Si", 0.6667, 0.1667, 0.436], ["Si", 0.8333, 0.5, 0.436], ["Si", 0.0, 0.8333, 0.436], ["Si", 0.0, 0.3333, 0.436], ["C", 1.0, 0.5, 0.4223], ["C", 0.1667, 0.8333, 0.4223], ["C", 0.0, 0.0, 0.4223], ["C", 0.1667, 0.3333, 0.4223], ["C", 0.3333, 0.6667, 0.4223], ["C", 0.3333, 0.1667, 0.4223], ["C", 0.5, 0.5, 0.4223], ["C", 0.6667, 0.8333, 0.4223], ["C", 0.5, 1.0, 0.4223], ["C", 0.6667, 0.3333, 0.4223], ["C", 0.8333, 0.6667, 0.4223], ["C", 0.8333, 0.1667, 0.4223], ["Si", 1.0, 0.5, 0.3807], ["Si", 0.1667, 0.8333, 0.3807], ["Si", 0.0, 0.0, 0.3807], ["Si", 0.1667, 0.3333, 0.3807], ["Si", 0.3333, 0.6667, 0.3807], ["Si", 0.3333, 0.1667, 0.3807], ["Si", 0.5, 0.5, 0.3807], ["Si", 0.6667, 0.8333, 0.3807], ["Si", 0.5, 1.0, 0.3807], ["Si", 0.6667, 0.3333, 0.3807], ["Si", 0.8333, 0.6667, 0.3807], ["Si", 0.8333, 0.1667, 0.3807], ["C", 0.1667, 0.6667, 0.3669], ["C", 0.3333, 0.0, 0.3669], ["C", 0.1667, 0.1667, 0.3669], ["C", 0.3333, 0.5, 0.3669], ["C", 0.5, 0.8333, 0.3669], ["C", 0.5, 0.3333, 0.3669], ["C", 0.6667, 0.6667, 0.3669], ["C", 0.8333, 0.0, 0.3669], ["C", 0.6667, 0.1667, 0.3669], ["C", 0.8333, 0.5, 0.3669], ["C", 0.0, 0.8333, 0.3669], ["C", 0.0, 0.3333, 0.3669], ["H", 0.1667, 0.6667, 0.3434], ["H", 0.3333, 0.0, 0.3434], ["H", 0.1667, 0.1667, 0.3434], ["H", 0.3333, 0.5, 0.3434], ["H", 0.5, 0.8333, 0.3434], ["H", 0.5, 0.3333, 0.3434], ["H", 0.6667, 0.6667, 0.3434], ["H", 0.8333, 0.0, 0.3434], ["H", 0.6667, 0.1667, 0.3434], ["H", 0.8333, 0.5, 0.3434], ["H", 0.0, 0.8333, 0.3434], ["H", 0.0, 0.3333, 0.3434], ["Si", 0.9978, 0.5047, 0.9998], ["Si", 0.1633, 0.8347, 0.9994], ["Si", 0.0001, 0.0053, 0.9991], ["Si", 0.1621, 0.3358, 0.9971], ["Si", 0.3309, 0.6701, 0.9999], ["Si", 0.3379, 0.1692, 0.9965], ["Si", 0.4992, 0.5028, 0.999], ["Si", 0.6677, 0.8361, 0.0018], ["Si", 0.5022, 0.0019, 0.0013], ["Si", 0.6667, 0.3384, 0.9996], ["Si", 0.8337, 0.6683, 0.0004], ["Si", 0.8332, 0.1695, 0.002], ["C", 0.1655, 0.6696, 0.0138], ["C", 0.3341, 0.0015, 0.0123], ["C", 0.1701, 0.1715, 0.0113], ["C", 0.3313, 0.5016, 0.0123], ["C", 0.4997, 0.835, 0.0142], ["C", 0.4992, 0.3362, 0.0129], ["C", 0.666, 0.6685, 0.0134], ["C", 0.8338, 0.0033, 0.0146], ["C", 0.6662, 0.1702, 0.0139], ["C", 0.832, 0.5022, 0.0142], ["C", 0.9991, 0.8369, 0.0136], ["C", 0.999, 0.3361, 0.0133], ["Si", 0.1662, 0.6671, 0.0551], ["Si", 0.3334, 0.0003, 0.0547], ["Si", 0.1681, 0.1681, 0.054], ["Si", 0.3325, 0.4995, 0.0545], ["Si", 0.4995, 0.8334, 0.0556], ["Si", 0.4993, 0.3337, 0.0546], ["Si", 0.6664, 0.6666, 0.0552], ["Si", 0.8338, 0.0005, 0.0557], ["Si", 0.6664, 0.1675, 0.0555], ["Si", 0.833, 0.5003, 0.0553], ["Si", 0.9998, 0.8338, 0.055], ["Si", 0.0002, 0.3337, 0.0551], ["C", 0.1667, 0.5, 0.069], ["C", 0.3333, 0.8333, 0.069], ["C", 0.1667, 1.0, 0.069], ["C", 0.3333, 0.3333, 0.069], ["C", 0.5, 0.6667, 0.069], ["C", 0.5, 0.1667, 0.069], ["C", 0.6667, 0.5, 0.069], ["C", 0.8333, 0.8333, 0.069], ["C", 0.6667, 1.0, 0.069], ["C", 0.8333, 0.3333, 0.069], ["C", 0.0, 0.6667, 0.069], ["C", 0.0, 0.1667, 0.069], ["Si", 0.1667, 0.5, 0.1106], ["Si", 0.3333, 0.8333, 0.1106], ["Si", 0.1667, 1.0, 0.1106], ["Si", 0.3333, 0.3333, 0.1106], ["Si", 0.5, 0.6667, 0.1106], ["Si", 0.5, 0.1667, 0.1106], ["Si", 0.6667, 0.5, 0.1106], ["Si", 0.8333, 0.8333, 0.1106], ["Si", 0.6667, 1.0, 0.1106], ["Si", 0.8333, 0.3333, 0.1106], ["Si", 0.0, 0.6667, 0.1106], ["Si", 0.0, 0.1667, 0.1106], ["C", 0.1667, 0.6667, 0.1245], ["C", 0.3333, 0.0, 0.1245], ["C", 0.1667, 0.1667, 0.1245], ["C", 0.3333, 0.5, 0.1245], ["C", 0.5, 0.8333, 0.1245], ["C", 0.5, 0.3333, 0.1245], ["C", 0.6667, 0.6667, 0.1245], ["C", 0.8333, 0.0, 0.1245], ["C", 0.6667, 0.1667, 0.1245], ["C", 0.8333, 0.5, 0.1245], ["C", 0.0, 0.8333, 0.1245], ["C", 0.0, 0.3333, 0.1245], ["Si", 0.1667, 0.6667, 0.1659], ["Si", 0.3333, 0.0, 0.1659], ["Si", 0.1667, 0.1667, 0.1659], ["Si", 0.3333, 0.5, 0.1659], ["Si", 0.5, 0.8333, 0.1659], ["Si", 0.5, 0.3333, 0.1659], ["Si", 0.6667, 0.6667, 0.1659], ["Si", 0.8333, 0.0, 0.1659], ["Si", 0.6667, 0.1667, 0.1659], ["Si", 0.8333, 0.5, 0.1659], ["Si", 0.0, 0.8333, 0.1659], ["Si", 0.0, 0.3333, 0.1659], ["C", 1.0, 0.5, 0.1796], ["C", 0.1667, 0.8333, 0.1796], ["C", 0.0, 0.0, 0.1796], ["C", 0.1667, 0.3333, 0.1796], ["C", 0.3333, 0.6667, 0.1796], ["C", 0.3333, 0.1667, 0.1796], ["C", 0.5, 0.5, 0.1796], ["C", 0.6667, 0.8333, 0.1796], ["C", 0.5, 1.0, 0.1796], ["C", 0.6667, 0.3333, 0.1796], ["C", 0.8333, 0.6667, 0.1796], ["C", 0.8333, 0.1667, 0.1796], ["Si", 1.0, 0.5, 0.2212], ["Si", 0.1667, 0.8333, 0.2212], ["Si", 0.0, 0.0, 0.2212], ["Si", 0.1667, 0.3333, 0.2212], ["Si", 0.3333, 0.6667, 0.2212], ["Si", 0.3333, 0.1667, 0.2212], ["Si", 0.5, 0.5, 0.2212], ["Si", 0.6667, 0.8333, 0.2212], ["Si", 0.5, 1.0, 0.2212], ["Si", 0.6667, 0.3333, 0.2212], ["Si", 0.8333, 0.6667, 0.2212], ["Si", 0.8333, 0.1667, 0.2212], ["C", 0.1667, 0.6667, 0.2351], ["C", 0.3333, 0.0, 0.2351], ["C", 0.1667, 0.1667, 0.2351], ["C", 0.3333, 0.5, 0.2351], ["C", 0.5, 0.8333, 0.2351], ["C", 0.5, 0.3333, 0.2351], ["C", 0.6667, 0.6667, 0.2351], ["C", 0.8333, 0.0, 0.2351], ["C", 0.6667, 0.1667, 0.2351], ["C", 0.8333, 0.5, 0.2351], ["C", 0.0, 0.8333, 0.2351], ["C", 0.0, 0.3333, 0.2351], ["H", 0.1667, 0.6667, 0.2586], ["H", 0.3333, 0.0, 0.2586], ["H", 0.1667, 0.1667, 0.2586], ["H", 0.3333, 0.5, 0.2586], ["H", 0.5, 0.8333, 0.2586], ["H", 0.5, 0.3333, 0.2586], ["H", 0.6667, 0.6667, 0.2586], ["H", 0.8333, 0.0, 0.2586], ["H", 0.6667, 0.1667, 0.2586], ["H", 0.8333, 0.5, 0.2586], ["H", 0.0, 0.8333, 0.2586], ["H", 0.0, 0.3333, 0.2586], ["Ho", 0.786, 0.3264, 0.8619], ["O", 0.8063, 0.6477, 0.6363], ["O", 0.0311, 0.6944, 0.8039], ["O", 0.1854, 0.8399, 0.6371], ["O", 0.004, 0.279, 0.7768], ["Ho", 0.5047, 0.6915, 0.6616], ["Ho", 0.2624, 0.8613, 0.7934], ["O", 0.8307, 0.6649, 0.9643], ["O", 0.9517, 0.2729, 0.8834], ["O", 0.7367, 0.3572, 0.9078], ["O", 0.4035, 0.7092, 0.9052], ["O", 0.8081, 0.8299, 0.7494], ["Si", 0.917, 0.1757, 0.8051], ["O", 0.0876, 0.1127, 0.8755], ["O", 0.4417, 0.8164, 0.6894], ["O", 0.7809, 0.2083, 0.8112], ["Si", 0.1561, 0.7185, 0.7334], ["O", 0.7745, 0.4862, 0.8308], ["O", 0.3106, 0.89, 0.8475], ["O", 0.0672, 0.0744, 0.764], ["O", 0.5917, 0.2601, 0.7812], ["O", 0.6134, 0.682, 0.7066], ["O", 0.6696, 0.3389, 0.638], ["Si", 0.2175, 0.1345, 0.7834], ["O", 0.7655, 0.7333, 0.911], ["Ho", 0.1239, 0.4738, 0.6702], ["O", 0.3086, 0.1, 0.6997], ["O", 0.4214, 0.9845, 0.8998], ["O", 0.149, 0.3482, 0.961], ["O", 0.4901, 0.401, 0.7192], ["O", 0.141, 0.7544, 0.6983], ["Ho", 0.327, 0.5132, 0.9351], ["Ho", 0.5712, 0.4373, 0.8075], ["Ho", 0.7091, 0.2134, 0.6657], ["O", 0.558, 0.1019, 0.7032], ["Ho", 0.6737, 0.5229, 0.9316], ["O", 0.121, 0.5537, 0.7398], ["Si", 0.4178, 0.4618, 0.8682], ["O", 0.1397, 0.5466, 0.9112], ["O", 0.0716, 0.7888, 0.7513], ["Ho", 0.1328, 0.9445, 0.8617], ["O", 0.522, 0.0209, 0.6389], ["Ho", 0.112, 0.9843, 0.7248], ["O", 0.919, 0.2967, 0.6919], ["O", 0.3626, 0.1648, 0.9609], ["Ho", 0.9476, 0.3627, 0.9307], ["O", 0.6702, 0.8567, 0.9652], ["O", 0.9321, 0.7719, 0.8446], ["Ho", 0.2245, 0.4906, 0.7758], ["Ho", 0.486, 0.2092, 0.7339], ["Ho", 0.9739, 0.8469, 0.9358], ["O", 0.5325, 0.0069, 0.9629], ["Ho", 0.2432, 0.6251, 0.866], ["O", 0.1157, 0.8384, 0.9025], ["Ho", 0.9871, 0.7469, 0.6607], ["O", 0.3148, 0.6675, 0.8074], ["O", 0.522, 0.9763, 0.7935], ["O", 0.7114, 0.1272, 0.7541], ["O", 0.8398, 0.0002, 0.8051], ["Ho", 0.9052, 0.8377, 0.7922], ["O", 0.0159, 0.561, 0.8549], ["Ho", 0.9099, 0.0505, 0.6654], ["Si", 0.9393, 0.6278, 0.8338], ["Ho", 0.5543, 0.791, 0.8152], ["O", 0.9909, 0.5074, 0.9645], ["Ho", 0.2548, 0.7778, 0.9284], ["O", 0.336, 0.1567, 0.6389], ["O", 0.3328, 0.6794, 0.964], ["O", 0.0004, 0.5194, 0.6395], ["O", 0.47, 0.4699, 0.9021], ["O", 0.5021, 0.5098, 0.9625], ["Si", 0.4606, 0.5356, 0.7198], ["O", 0.9047, 0.84, 0.6948], ["O", 0.0353, 0.2507, 0.8314], ["O", 0.5658, 0.1575, 0.8559], ["O", 0.1541, 0.8348, 0.9636], ["O", 0.1531, 0.3187, 0.6415], ["O", 0.8367, 0.1626, 0.637], ["O", 0.3408, 0.4986, 0.6934], ["Si", 0.0712, 0.2478, 0.8664], ["O", 0.2355, 0.4029, 0.87], ["Si", 0.6484, 0.1442, 0.7862], ["O", 0.0102, 0.9706, 0.638], ["Ho", 0.5222, 0.1696, 0.9319], ["O", 0.0781, 0.1546, 0.7006], ["O", 0.3111, 0.3094, 0.7875], ["Ho", 0.5407, 0.9157, 0.7286], ["O", 0.8168, 0.1551, 0.9645], ["O", 0.7624, 0.9685, 0.7076], ["O", 0.4214, 0.5825, 0.7501], ["O", 0.5608, 0.9066, 0.8568], ["Ho", 0.6219, 0.8028, 0.8926], ["Ho", 0.928, 0.19, 0.7317], ["O", 0.476, 0.6262, 0.8552], ["Si", 0.7734, 0.8219, 0.7158], ["O", 0.667, 0.6728, 0.8027], ["Ho", 0.3544, 0.9484, 0.6717], ["O", 0.6925, 0.8537, 0.639], ["O", 0.3091, 0.6432, 0.6386], ["O", 0.4745, 0.4866, 0.64], ["O", 0.9913, 0.0085, 0.9639], ["O", 0.1688, 0.0156, 0.8106], ["O", 0.6904, 0.0074, 0.9167], ["Ho", 0.3107, 0.2814, 0.6715], ["O", 0.3226, 0.8247, 0.7466], ["Si", 0.6828, 0.0014, 0.9512], ["Si", 0.4695, 0.9905, 0.865], ["O", 0.6653, 0.3387, 0.9636], ["O", 0.4532, 0.3669, 0.8468], ["O", 0.3039, 0.0753, 0.7619]]}, "definitions": "The barrier for holes is the channel's valence edge less the insulator's, and that for electrons is the insulator's conduction edge less the channel's. By our own rule, the glass's valence edge passes over one filled level for every 20 anions, which in oxides usually puts it 0.2 to 0.7 eV under the highest, and with nitrogen can put it further. Its conduction edge passes over up to as many empty levels that are spread over fewer than ten atoms.", "run_times": ["r²SCAN and HSE06 on the channel's crystal in our DFT code (8 atoms): 8 s on 16 vCPUs (Intel Xeon).", "melt, quench and vibrations of the glass with PET-MAD, 6 runs (106 atoms): 1,112 to 1,254 s each on 4 vCPUs (Intel Xeon).", "r²SCAN relaxation of the glass in our DFT code, 6 runs (106 atoms): 149 to 570 s each on 16 vCPUs (Intel Xeon).", "levels of the glass in our DFT code, once with HSE06 and twice with dielectric-dependent PBE0, 6 runs (106 atoms): 219 to 555 s each on 16 vCPUs (AMD EPYC, Intel Xeon).", "melt and quench of the insulator on the channel with PET-MAD, 10 runs (278 atoms): 592 to 1,473 s each on 16 vCPUs (AMD EPYC, Intel Xeon).", "r²SCAN relaxation of the stack in our DFT code, 10 runs (374 atoms): 213 to 825 s each on 16 vCPUs (AMD EPYC, Intel Xeon)."]}